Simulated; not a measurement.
{"formula": "C15H18N2O3", "space_group": "P-1", "property": "electric field gradients and quadrupole couplings", "method": {"name": "r²SCAN+rVV10", "program": "dft", "known_error": "In our tests on 74 crystals, 83 quadrupole couplings of various elements lay typically 10% from the measured ones, and within 25% four times in five, though small ones can be far off."}, "notes": ["The gradients are for atoms at rest. Vzz is the tensor's principal value of largest size. A coupling is the size of eQVzz/h, for the isotope's tabulated quadrupole moment Q (Stone, IAEA, INDC(NDS)-0833, 2021). A site's number counts its element's sites in the structure's order.", "Our tests had no ²H, and no ¹⁴N in a molecule. Where water or a CH₃, NH₃ or NH₄ group turns, a measured coupling is an average, and can be far smaller."], "caution": "Some of these results are doubtful; see the notes after them.", "structure": {"cell": {"a": 7.802, "b": 8.518, "c": 10.783, "alpha": 83.66, "beta": 74.15, "gamma": 66.53}, "sites": [["C", "2i", 0.0289, 0.2878, 0.4791], ["C", "2i", 0.0442, 0.8282, 0.3102], ["C", "2i", 0.0888, 0.6922, 0.396], ["C", "2i", 0.1161, 0.0194, 0.6542], ["C", "2i", 0.1872, 0.1374, 0.4407], ["C", "2i", 0.1926, 0.4002, 0.7727], ["C", "2i", 0.2319, 0.003, 0.5287], ["C", "2i", 0.2523, 0.3745, 0.9907], ["C", "2i", 0.3346, 0.7373, 0.1272], ["C", "2i", 0.3369, 0.3051, 0.8531], ["C", "2i", 0.3793, 0.1138, 0.8529], ["C", "2i", 0.3915, 0.3355, 0.0738], ["C", "2i", 0.4004, 0.7255, 0.9895], ["C", "2i", 0.4358, 0.7208, 0.5711], ["C", "2i", 0.477, 0.6631, 0.2068], ["H", "2i", -0.0002, 0.3923, 0.4107], ["H", "2i", 0.07, 0.8637, 0.11], ["H", "2i", 0.0552, 0.3862, 0.8143], ["H", "2i", 0.1469, 0.9182, 0.7248], ["H", "2i", 0.1386, 0.3298, 0.0428], ["H", "2i", 0.2047, 0.571, 0.3635], ["H", "2i", 0.1633, 0.5371, 0.7687], ["H", "2i", 0.1829, 0.5145, 0.988], ["H", "2i", 0.2784, 0.1244, 0.3435], ["H", "2i", 0.2471, 0.3492, 0.6747], ["H", "2i", 0.2503, 0.0901, 0.9042], ["H", "2i", 0.3179, 0.675, 0.6006], ["H", "2i", 0.413, 0.7164, 0.3039], ["H", "2i", 0.4231, 0.0666, 0.7544], ["H", "2i", 0.4637, 0.7543, 0.6564], ["H", "2i", 0.4345, 0.3789, 0.4826], ["H", "2i", 0.4945, 0.0388, 0.9002], ["H", "2i", 0.5122, 0.5244, 0.2143], ["O", "2i", 0.1045, 0.8286, 0.951], ["O", "2i", 0.3293, 0.3563, 0.1908], ["O", "2i", 0.3909, 0.8615, 0.4842], ["N", "2i", 0.1478, 0.8144, 0.1791], ["N", "2i", 0.2866, 0.7635, 0.9066]], "relaxed_in": "r²SCAN+rVV10", "starting_structure": "a measured one from the Crystallography Open Database"}, "values": {"sites": {"C1": {"Vzz_1e21_V_per_m2": 3.1, "asymmetry": 0.05}, "C2": {"Vzz_1e21_V_per_m2": -2.97, "asymmetry": 0.34}, "C3": {"Vzz_1e21_V_per_m2": 2.11, "asymmetry": 0.32}, "C4": {"Vzz_1e21_V_per_m2": 1.74, "asymmetry": 0.29}, "C5": {"Vzz_1e21_V_per_m2": 2.4, "asymmetry": 0.25}, "C6": {"Vzz_1e21_V_per_m2": 0.58, "asymmetry": 0.11}, "C7": {"Vzz_1e21_V_per_m2": -3.54, "asymmetry": 0.06}, "C8": {"Vzz_1e21_V_per_m2": -0.44, "asymmetry": 0.81}, "C9": {"Vzz_1e21_V_per_m2": 3.96, "asymmetry": 0.64}, "C10": {"Vzz_1e21_V_per_m2": 0.53, "asymmetry": 0.71}, "C11": {"Vzz_1e21_V_per_m2": 0.51, "asymmetry": 0.78}, "C12": {"Vzz_1e21_V_per_m2": 4.81, "asymmetry": 0.19}, "C13": {"Vzz_1e21_V_per_m2": -0.8, "asymmetry": 0.73}, "C14": {"Vzz_1e21_V_per_m2": 4.57, "asymmetry": 0.13}, "C15": {"Vzz_1e21_V_per_m2": 1.17, "asymmetry": 0.68}, "H1": {"Vzz_1e21_V_per_m2": 2.87, "asymmetry": 0.05, "isotope": "2H", "quadrupole_coupling_size_MHz": 0.198, "highest_NQR_line_MHz": 0.151}, "H2": {"Vzz_1e21_V_per_m2": 2.59, "asymmetry": 0.2, "isotope": "2H", "quadrupole_coupling_size_MHz": 0.179, "highest_NQR_line_MHz": 0.143}, "H3": {"Vzz_1e21_V_per_m2": 2.82, "asymmetry": 0.02, "isotope": "2H", "quadrupole_coupling_size_MHz": 0.195, "highest_NQR_line_MHz": 0.147}, "H4": {"Vzz_1e21_V_per_m2": 2.81, "asymmetry": 0.1, "isotope": "2H", "quadrupole_coupling_size_MHz": 0.194, "highest_NQR_line_MHz": 0.15}, "H5": {"Vzz_1e21_V_per_m2": 2.68, "asymmetry": 0.03, "isotope": "2H", "quadrupole_coupling_size_MHz": 0.186, "highest_NQR_line_MHz": 0.141}, "H6": {"Vzz_1e21_V_per_m2": 2.86, "asymmetry": 0.09, "isotope": "2H", "quadrupole_coupling_size_MHz": 0.198, "highest_NQR_line_MHz": 0.152}, "H7": {"Vzz_1e21_V_per_m2": 2.76, "asymmetry": 0.03, "isotope": "2H", "quadrupole_coupling_size_MHz": 0.19, "highest_NQR_line_MHz": 0.144}, "H8": {"Vzz_1e21_V_per_m2": 2.68, "asymmetry": 0.03, "isotope": "2H", "quadrupole_coupling_size_MHz": 0.185, "highest_NQR_line_MHz": 0.14}, "H9": {"Vzz_1e21_V_per_m2": 2.88, "asymmetry": 0.06, "isotope": "2H", "quadrupole_coupling_size_MHz": 0.199, "highest_NQR_line_MHz": 0.152}, "H10": {"Vzz_1e21_V_per_m2": 2.78, "asymmetry": 0.03, "isotope": "2H", "quadrupole_coupling_size_MHz": 0.192, "highest_NQR_line_MHz": 0.145}, "H11": {"Vzz_1e21_V_per_m2": 2.78, "asymmetry": 0.03, "isotope": "2H", "quadrupole_coupling_size_MHz": 0.192, "highest_NQR_line_MHz": 0.146}, "H12": {"Vzz_1e21_V_per_m2": 2.68, "asymmetry": 0.08, "isotope": "2H", "quadrupole_coupling_size_MHz": 0.185, "highest_NQR_line_MHz": 0.143}, "H13": {"Vzz_1e21_V_per_m2": 2.63, "asymmetry": 0.05, "isotope": "2H", "quadrupole_coupling_size_MHz": 0.182, "highest_NQR_line_MHz": 0.139}, "H14": {"Vzz_1e21_V_per_m2": 2.77, "asymmetry": 0.02, "isotope": "2H", "quadrupole_coupling_size_MHz": 0.192, "highest_NQR_line_MHz": 0.145}, "H15": {"Vzz_1e21_V_per_m2": 2.6, "asymmetry": 0.09, "isotope": "2H", "quadrupole_coupling_size_MHz": 0.179, "highest_NQR_line_MHz": 0.139}, "H16": {"Vzz_1e21_V_per_m2": 2.8, "asymmetry": 0.1, "isotope": "2H", "quadrupole_coupling_size_MHz": 0.193, "highest_NQR_line_MHz": 0.15}, "H17": {"Vzz_1e21_V_per_m2": 2.79, "asymmetry": 0.03, "isotope": "2H", "quadrupole_coupling_size_MHz": 0.193, "highest_NQR_line_MHz": 0.146}, "H18": {"Vzz_1e21_V_per_m2": 2.55, "asymmetry": 0.01, "isotope": "2H", "quadrupole_coupling_size_MHz": 0.176, "highest_NQR_line_MHz": 0.133}, "O1": {"Vzz_1e21_V_per_m2": -22.4, "asymmetry": 0.48, "isotope": "17O", "quadrupole_coupling_size_MHz": 13.9, "highest_NQR_line_MHz": 4.0}, "O2": {"Vzz_1e21_V_per_m2": -17.5, "asymmetry": 0.14, "isotope": "17O", "quadrupole_coupling_size_MHz": 10.8, "highest_NQR_line_MHz": 3.24}, "O3": {"Vzz_1e21_V_per_m2": 17.3, "asymmetry": 0.71, "isotope": "17O", "quadrupole_coupling_size_MHz": 10.7, "highest_NQR_line_MHz": 2.97}, "N1": {"Vzz_1e21_V_per_m2": 3.62, "asymmetry": 0.59, "Vzz_axis": "at 83° to the line to its nearest atom, an H", "isotope": "14N", "quadrupole_coupling_size_MHz": 1.79, "highest_NQR_line_MHz": 1.61}, "N2": {"Vzz_1e21_V_per_m2": -13.2, "asymmetry": 0.29, "Vzz_axis": "at 69° to its shortest bond (to O)", "isotope": "14N", "quadrupole_coupling_size_MHz": 6.52, "highest_NQR_line_MHz": 5.36}}}, "ground_state": {"method": "r²SCAN+rVV10", "program": "dft", "energy_above_hull_meV_per_atom": 232, "magnetic_order": "none"}, "notes_on_the_results": {"notes": ["By Löwdin's projections, N1's p orbital along the axis of Vzz holds 1.18 electrons, and the two across it 1.39 each on average; N2's p orbital along the axis of Vzz holds 1.55 electrons, and the two across it 0.98 each on average. These counts move charge from anions to cations, so they compare only between sites with like neighbours, and to about 0.03 electron. In our tests such counts followed large changes of a gradient, but not always those of about 10%.", "Where the asymmetry is near 1, Vzz's sign and axis say little.", "The remaining notes are on the crystal's structure and ground state.", "Its volume ends 8% smaller than in the measured structure from which it began. The calculation leaves out thermal and zero-point expansion.", "In our tests on crystals of molecules, so narrow a gap in r²SCAN+rVV10 was typically 25 to 40% narrower than HSE06's, which may itself be too narrow."]}, "run_times": {"this_property": ["r²SCAN+rVV10 single point with electric field gradients (76 atoms, 75 k-points): 30 s on 16 vCPUs (AMD EPYC).", "r²SCAN+rVV10 single point (76 atoms, 75 k-points): 45 s on 16 vCPUs (AMD EPYC).", "Together these used 20 vCPU-minutes."]}}